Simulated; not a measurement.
{"formula": "TlMgPuBr6", "space_group": "P-31c", "property": "refractive index and optical absorption", "method": {"name": "r²SCAN+rVV10 by independent particles, moved to HSE06's gap, without excitons, local fields, phonons or spin–orbit coupling", "program": "dft", "known_error": "We have no test on magnets, and in our tests on 54 other crystals with direct gaps over 1.2 eV, it missed the refractive index measured below the gap by 3% on average."}, "notes": ["Spin–orbit coupling, which is left out, splits a partly filled f shell, and may change the gap and this spectrum markedly.", "The onsets share the error of HSE06's gap. We have no test on such magnets, and in our tests on four magnetic dioxides of actinides HSE06 missed the measured gap by 0.3 eV on average.", "The remaining notes are on the crystal's structure and ground state.", "A partly filled 5f shell has several states in r²SCAN, and a calculation can end in one that is up to 0.1 eV per atom above the lowest, with another gap and another ranking of the magnetic orders.", "r²SCAN puts the filled 5f levels of plutonium too high and the empty ones too low, so the real gap may be much wider than r²SCAN's, as it was by 1.5 to 2 eV in our tests of three dioxides.", "With spin–orbit coupling a gap in r²SCAN+rVV10 is usually too narrow, so it needn't be nearer the real one than the gap without.", "r²SCAN+rVV10 can choose the wrong magnetic order, or give one to a crystal that really has none."], "caution": "Some of these results are doubtful; see the notes after them.", "values": {"refractive_index_at_long_wavelengths": 1.8, "electronic_permittivity": 3.24, "refractive_index_at_589_nm": 1.83, "refractive_index_at_589_nm_by_polarisation": {"across c": 1.84, "along c": 1.81}, "birefringence_at_long_wavelengths": 0.025, "birefringence_at_589_nm": 0.028, "abbe_number": 36, "onset_of_direct_absorption_at_1_per_μm_eV": 3.69, "onset_above_band_gap_eV": 0.41, "onset_of_direct_absorption_at_10_per_μm_eV": 5.67, "direct_absorption_at_589_nm_per_μm": 0, "efficiency_of_an_ideal_solar_cell_0.5_μm_thick_by_direct_absorption_percent": 0.5}, "structure": {"cell": {"a": 7.225, "c": 13.715}, "sites": [["Tl", "2b", 0, 0, 0], ["Mg", "2c", "1/3", "2/3", 0.25], ["Pu", "2d", "2/3", "1/3", 0.25], ["Br", "12i", 0.0206, 0.381, 0.1349]], "relaxed_in": "r²SCAN+rVV10", "starting_structure": "a calculated one from the Alexandria database"}, "ground_state": {"method": "r²SCAN+rVV10", "program": "dft", "energy_above_hull_meV_per_atom": 58, "magnetic_order": "ferromagnetic", "kind_of_order_is_decided_in_this_method": false}, "notes_on_the_results": {"notes": ["Every transition is moved up by 2.28 eV, which makes the least direct gap 3.35 eV, as in HSE06. The band gap in HSE06 is 3.28 eV, and without phonons nothing is absorbed between the two.", "The transition across r²SCAN+rVV10's least direct gap, at M, is forbidden or nearly so: its Kane energy 2|p|²/m is under 0.01 eV. No transition at that point up to 3.0 eV higher has a mean Kane energy of 1 eV.", "Direct absorption that is under 1 per μm, but can still matter in a thick piece, begins at the least direct gap of 3.35 eV.", "Some polarisation reaches 1 per μm at 3.55 eV, but from 4.31 to 4.60 eV none does, and only at 4.73 eV do they all. By axis, it is first reached at 3.57 eV across c and 4.69 eV along c. In between, the strongest absorption falls back to 0.00 per μm, at 3.91 eV.", "Up to 10 eV, the mean ε₂, smoothed by 0.1 eV, has peaks of 0.19 at 4.8 eV, 1.2 at 5.9 eV and 5.2 at 8.0 eV.", "The shift exceeds the gap that it corrects, so the strength of the absorption near the edge is uncertain. Where that absorption is strong, the index is uncertain too, even at long wavelengths. In a magnet one shift for all transitions is crude, and those within an ion's own shell, which colour many such crystals, are missing. Its magnetic order, with its orbitals, has less symmetry than the given structure, and so adds to any difference between polarisations. Domains, or warmth, would average that part out. With Tl and Pu, spin–orbit coupling could lower the edge by anything from almost nothing to about 1.2 eV, and no value from this spectrum is corrected for that. If p, d or f levels of Tl and Pu form a band edge, spin–orbit coupling mixes them, which can brighten a weak or forbidden transition, though not one that parity forbids, and can shrink the spread between polarisations. r²SCAN+rVV10 misplaces the f levels of Pu, so the transitions from or to them are unreliable.", "The order of its spins splits polarisations that the given structure makes alike, so the spread of the onsets is unsure, and the birefringence may owe something to that order.", "A weaker band lies below the main absorption, and the onset at 1 per μm may be either's.", "The remaining notes are on the crystal's structure and ground state.", "The ground state's moments on plutonium are the spins alone, without the orbital moments that spin–orbit coupling brings. The real moments on plutonium, and their order, may be quite different, or they may vanish.", "The magnetic order is undecided, since the lowest states are too close to rank with confidence.", "A distortion to a lower symmetry strains the crystal by up to 0.3% and shifts atoms by up to 0.02 Å, which is averaged out in the structure that is given."]}, "run_times": {"this_property": ["HSE06 single point with band energies, 2 runs (18 atoms, 18 k-points, bands at 4 k-points, spin-polarised): 7.2 to 7.8 min each on 32 vCPUs (Intel Xeon).", "PBEsol+U single point, 2 runs (18 atoms, 4 k-points, spin-polarised): 15 to 39 s each on 4 vCPUs (Intel Xeon).", "PBEsol+U search for the lowest filling of the orbitals (18 atoms, 4 k-points, spin-polarised, light settings): 4.4 min on 4 vCPUs (Intel Xeon).", "r²SCAN+rVV10 single point with independent-particle optics, 2 runs (18 atoms, 60 k-points, spin-polarised): 2.3 min (1 k-point for the optics, 54 empty bands) and 19 min (130 empty bands, k·p interpolation between the k-points) on 16 vCPUs (Intel Xeon).", "Together these used 14 vCPU-hours."]}}